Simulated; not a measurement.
{"material": "amorphous Co₃₈Ni₃₂B₃₀", "nominal_atomic_percent": {"B": 30.0, "Co": 38.0, "Ni": 32.0}, "how_its_cells_were_made": "The learned potential PET-OMat-S 1.0 cooled 4 melts of about 100 atoms (starting temperature 2400 to 2800 K) at 67 to 78 K/ps, with its pressure corrected to DFT's, to 45% of their starting temperature, and then to 300 K in a few ps. VASP, in r²SCAN at one k-point, with collinear spin from a ferromagnetic start, then relaxed each glass's atoms and volume at 0 K. So fast a quench leaves more disorder than a real glass has, and the composition may really crystallise or unmix.", "cell": "Number 1 of 4. One cell's values scatter about the glass's.", "atoms_in_the_cell": {"B": 30, "Co": 38, "Ni": 32}, "structure": {"method": "A learned potential's quench, relaxed in r²SCAN by VASP.", "cubic_cell_side_angstrom": 9.733, "positions_angstrom": {"B": [[6.51, 2.81, 9.61], [2.41, 1.72, 6.07], [9.0, 1.28, 4.23], [4.13, 9.3, 1.27], [0.53, 5.93, 9.49], [5.92, 0.62, 4.56], [1.24, 5.38, 7.98], [0.61, 7.25, 4.58], [8.78, 5.5, 5.94], [3.64, 7.64, 8.1], [7.36, 9.27, 9.08], [4.3, 2.57, 1.89], [9.57, 2.49, 7.38], [1.85, 0.24, 5.21], [7.89, 1.93, 6.72], [3.68, 7.12, 3.67], [1.05, 9.5, 2.13], [6.3, 4.16, 4.83], [7.01, 0.92, 2.15], [4.97, 6.05, 0.83], [7.37, 3.86, 3.19], [9.63, 1.9, 9.12], [8.67, 5.05, 2.64], [7.15, 7.37, 2.09], [3.88, 2.75, 5.68], [3.76, 4.38, 8.45], [2.02, 4.83, 3.27], [2.28, 8.88, 1.03], [6.5, 7.49, 5.22], [7.23, 6.44, 8.3]], "Co": [[4.92, 8.53, 4.4], [9.0, 7.1, 2.94], [8.99, 7.81, 8.63], [6.28, 2.78, 1.82], [0.72, 4.99, 1.68], [6.81, 4.88, 9.47], [6.77, 5.77, 6.47], [2.8, 1.14, 1.5], [2.83, 5.66, 4.93], [0.56, 3.8, 9.05], [8.5, 6.16, 0.73], [0.4, 1.67, 5.71], [7.62, 5.56, 4.25], [5.01, 0.87, 2.74], [4.82, 7.35, 6.45], [4.07, 1.53, 7.48], [4.71, 3.3, 3.81], [9.51, 3.14, 3.38], [9.05, 0.85, 2.33], [3.76, 0.93, 4.81], [0.57, 8.92, 6.62], [8.19, 3.51, 5.51], [8.84, 5.41, 7.97], [7.08, 8.21, 7.31], [6.46, 1.17, 8.07], [0.7, 2.36, 1.2], [5.15, 7.61, 2.26], [4.65, 4.58, 6.12], [2.43, 7.98, 5.14], [0.72, 6.61, 6.46], [0.81, 7.5, 0.99], [3.01, 0.1, 9.14], [1.65, 7.73, 8.5], [3.09, 9.22, 6.88], [7.89, 1.31, 0.33], [8.45, 8.65, 1.14], [7.21, 1.94, 3.79], [0.35, 5.27, 4.31]], "Ni": [[5.11, 8.91, 8.56], [8.4, 3.71, 1.11], [1.47, 1.35, 7.86], [4.95, 6.0, 8.48], [6.13, 9.4, 0.98], [2.93, 5.98, 7.25], [2.53, 5.39, 9.68], [5.95, 2.34, 5.84], [5.29, 6.05, 4.35], [0.3, 9.14, 4.1], [0.61, 0.11, 0.13], [5.46, 9.67, 6.33], [2.79, 2.74, 9.42], [4.63, 4.11, 0.56], [2.96, 9.0, 2.99], [8.8, 0.49, 7.88], [5.46, 3.44, 8.02], [7.99, 3.13, 8.33], [6.46, 5.43, 2.08], [3.78, 5.54, 2.41], [3.64, 7.53, 0.36], [8.47, 7.57, 5.4], [0.55, 4.14, 6.47], [1.78, 6.84, 3.01], [4.87, 1.54, 0.18], [2.58, 3.43, 2.11], [7.17, 8.94, 3.4], [6.48, 7.32, 0.12], [2.66, 3.52, 7.11], [7.81, 0.32, 5.58], [1.47, 1.35, 3.47], [2.18, 3.31, 4.65]]}}, "density": {"method": "The volume that VASP's r²SCAN gave after the learned potential's quench.", "known_error": "Against 31 measured amorphous metals it was 3% high on average, and its root-mean-square error in a change was 9%.", "g_per_cm3": 8.0}}